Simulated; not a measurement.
{"formula": "Nb5SiB2", "space_group": "I4/mcm", "property": "relaxed structure and formation energy", "method": {"name": "r²SCAN", "program": "dft", "known_error": "On alloys and other crystals with few anions or none in our tests, it missed measured formation enthalpies by 0.05 eV per atom and volumes by 1.5% on average. Its competing phases and elements may have used any of our builds. Put on one zero, their energies agreed within 0.13 meV per atom in nine of ten, but about one magnetic run in fifty ended in another state."}, "notes": ["A learned potential took the relaxation's first steps, and DFT finished it. No distortion of lower symmetry was looked for, except any that an order of spins or orbitals brings, so the crystal may be unstable against one.", "The hull is built from a list of measured and predicted phases of these elements, in the same method. Most of those were relaxed by a learned potential and then loosely by DFT, which in a few left the potential's cell as it was.", "In our tests the cohesive energies of 22 transition metals missed by 0.4 eV per atom on average, and a compound carries its elements' errors in proportion.", "The states at the Fermi level are averaged over about 0.1 eV.", "A label such as Nb1 counts that element's sites, in the structure's order.", "The formation energy is relative to bcc Nb, diamond Si and α-rhombohedral B.", "Our list of phases has no other structure of this formula, so none was compared.", "The relaxed crystal is itself among the listed phases, one from the Materials Project."], "values": {"formation_energy_eV_per_atom": -0.727, "energy_above_hull_meV_per_atom": 0, "cohesive_energy_eV_per_atom": 6.88, "band_gap_eV": 0.0, "states_at_fermi_level_per_eV_per_atom": 0.37, "unenhanced_sommerfeld_coefficient_mJ_per_K2_per_mol_of_atoms": 0.88, "density_g_per_cm3": 7.52, "volume_Å3_per_atom": 14.2, "magnetic_order": "none", "dimensions_of_bonding": 3, "is_polar": false, "nearest_neighbours_Å": {"B–B": 1.99, "Nb–B": 2.41, "Nb–Si": 2.66}, "neighbours": {"Nb1": "4 B at 2.52 Å, 8 Nb at 2.82 Å and 2 Si at 2.91 Å", "Nb2": "3 B (2 at 2.41 and 1 at 2.50 Å), 2 Si at 2.66 Å and 11 Nb at 2.82 to 3.37 Å", "Si": "10 Nb (8 at 2.66 and 2 at 2.91 Å)", "B": "1 B at 1.99 Å and 8 Nb (4 at 2.41, 2 at 2.50 and 2 at 2.52 Å)"}, "lowest_mixture_of_other_formulas": [{"formula": "Nb10Si3B3", "space_group": "Fmm2", "share_of_atoms": 0.667, "formation_energy_eV_per_atom": -0.72, "structure_is_from": "the Materials Project"}, {"formula": "Nb3B2", "space_group": "P4/mbm", "share_of_atoms": 0.312, "formation_energy_eV_per_atom": -0.713, "structure_is_from": "the Materials Project"}, {"formula": "Nb", "share_of_atoms": 0.021}], "energy_above_that_mixture_meV_per_atom": -25}, "measured": ["Measured: band gap 0 eV (Mo5SiB2 type (T2 phase), a metal, no gap)."], "structure": {"cell": {"a": 6.246, "c": 11.645}, "sites": [["Nb", "4c", 0, 0, 0], ["Nb", "16l", 0.1697, 0.6697, 0.1375], ["Si", "4a", 0, 0, 0.25], ["B", "8h", 0.3876, 0.8876, 0]], "relaxed_in": "r²SCAN", "before_relaxation": {"source": "a calculated one from the Materials Project", "space_group": "I4/mcm", "cell": {"a": 6.27, "c": 11.68}, "sites": [["Nb", "4c", 0, 0, 0], ["Nb", "16l", 0.1694, 0.6694, 0.1378], ["Si", "4a", 0, 0, 0.25], ["B", "8h", 0.388, 0.888, 0]]}}, "notes_on_the_results": {"notes": ["No lower state came from starting with parallel spins."]}, "run_times": {"relaxation_and_ground_state": ["The learned potential PET-MAD, first guess at the structure, which DFT may not use (16 atoms): 13 s on 4 vCPUs (AMD EPYC).", "r²SCAN single point, 5 runs (16 atoms): from 10 s (36 k-points, spin-polarised) to 20 s (432 k-points) on 4 vCPUs (AMD EPYC), summing to 70 s.", "r²SCAN relaxation (16 atoms, 200 k-points, 6 steps): 9 s on 16 vCPUs (AMD EPYC).", "r²SCAN single point with band energies (16 atoms, 200 k-points, bands at 112 k-points): 11 s on 16 vCPUs (AMD EPYC).", "Together these used 11 vCPU-minutes."]}}